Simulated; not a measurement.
{"formula": "CsSmCdSe3", "space_group": "Cmcm", "property": "relaxed structure and ground state", "method": {"name": "revPBE", "program": "our DFT code", "in_general": "The crystal is relaxed with density functional theory in our DFT code, a plane-wave PAW code, using revPBE, a GGA functional, with spin. DFT starts from a learned potential's guess (PET-MAD or PET-OMat) where that lies near the starting structure, and from the starting structure too where the guess goes far. A few collinear magnetic orders are tried wherever a moment survives, and the relaxation keeps the starting symmetry unless such an order lowers it. All this is at 0 K, for perfectly ordered crystals, without zero-point energy, spin–orbit coupling, a Hubbard U or long-range dispersion forces.", "caveats": ["Holding 4f in the core can leave false steps in formation energy against La and Lu, which keep it in the valence. We haven't measured them in revPBE. A frozen 4f shell overstates the lanthanides' contraction. In our r²SCAN tests against measured cells, insulators' volumes were typically 2% too large with Pr or Nd and 1 to 2% too small with Dy to Tm, against 0.5% too large with Y, La or Lu.", "Our PAW files hold the 4f electrons of Sm in the core, as those of a trivalent ion, so its 4f moments and levels are left out unless a method treats that shell by name."]}, "notes": ["Sm is calculated as trivalent, with its 4f electrons held in the core, so their moment and levels are left out. Its PAW file is pslibrary's, regenerated by Quantum ESPRESSO 7.5's atomic code with an added f projector that was set by agreement with VASP.", "Holding 4f in the core can leave false steps in formation energy against La and Lu, which keep it in the valence. We haven't measured them in revPBE. A frozen 4f shell overstates the lanthanides' contraction. In our r²SCAN tests against measured cells, insulators' volumes were typically 2% too large with Pr or Nd and 1 to 2% too small with Dy to Tm, against 0.5% too large with Y, La or Lu."], "structure": {"cell": {"a": 4.416, "b": 16.819, "c": 11.504}, "sites": [["Cs", "4c", 0, 0.2549, 0.25], ["Sm", "4a", 0, 0, 0], ["Cd", "4c", 0, 0.5365, 0.25], ["Se", "4c", 0, 0.9402, 0.25], ["Se", "8f", 0, 0.3852, 0.5509]], "relaxed_in": "revPBE", "starting_structure": "a measured one from the Crystallography Open Database", "before_relaxation": {"space_group": "Cmcm", "cell": {"a": 4.3, "b": 15.779, "c": 11.201}, "sites": [["Cs", "4c", 0, 0.2575, 0.25], ["Sm", "4a", 0, 0, 0], ["Cd", "4c", 0, 0.5407, 0.25], ["Se", "4c", 0, 0.9397, 0.25], ["Se", "8f", 0, 0.3783, 0.5488]]}}, "values": {"volume_Å3_per_atom": 35.6, "density_g_per_cm3": 4.92, "formation_energy_eV_per_atom": -1.35, "band_gap_eV": 2.09, "least_direct_gap_eV": 2.09, "magnetic_order_without_4f_moments": "none"}, "measured": ["Measured at 153 K: a = 4.300 Å, b = 15.779 Å and c = 11.201 Å (Mitchell et al., Inorganic Chemistry, 2003; COD 4313791). The relaxed volume is 12.4% larger. In the measured cell, the relaxed fractional coordinates put every atom within 0.12 Å of its measured place."], "notes_on_the_results": {"notes": ["Relaxed CsSmCdSe₃: space group Cmcm, 12 atoms in the primitive cell, 35.60 Å³ per atom, 4.92 g/cm³", "Neighbours: Cs has 8 Se (2 at 3.82, 4 at 3.96 and 2 at 4.10 Å). Sm has 6 Se (4 at 2.99 and 2 at 3.05 Å) [SmSe₆ octahedron, angles 85 to 95°]. Cd has 4 Se (2 at 2.64 and 2 at 2.74 Å) [CdSe₄ tetrahedron, angles 107 to 120°]. Se1 has 2 Cd at 2.74 Å (107° apart), 2 Sm at 3.05 Å and 2 Cs at 3.82 Å. Se2 has 1 Cd at 2.64 Å, 2 Sm at 2.99 Å and 3 Cs (2 at 3.96 and 1 at 4.10 Å). The shortest Sm–Cd distance is 3.68 Å.", "Formation energy: −1.350 eV per atom, from bcc Cs (space group Im-3m), rhombohedral Sm (space group R-3m), hcp Cd (space group P6_3/mmc) and trigonal Se (space group P3_121).", "Magnetism: no moments survive from a start with parallel spins. Sm's 4f moment is left out, since its 4f electrons are held in the core.", "Band gap (revPBE): 2.09 eV, direct, at Γ."]}, "run_times": {"this_calculation": ["Our DFT code, revPBE single point (12 atoms, 24 k-points, spin-polarised): 42 s on 4 vCPUs (Intel Xeon).", "Our DFT code, revPBE relaxation, 2 runs (12 atoms, 24 k-points): 33 s (5 steps) and 86 s (7 steps) on 4 vCPUs.", "Our DFT code, revPBE relaxation (12 atoms, 120 k-points, 2 steps): 17 s on 16 vCPUs (Intel Xeon).", "Our DFT code, revPBE single point with band energies, 2 runs (12 atoms, 24 k-points): 16 s (bands at 4 k-points) and 47 s (bands at 48 k-points) on 4 vCPUs (Intel Xeon).", "Together these used 19 vCPU-minutes."]}}